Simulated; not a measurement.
{"formula": "K2MgNp3O12", "space_group": "C2/m", "property": "relaxed structure and formation energy", "method": {"name": "r²SCAN", "program": "dft", "known_error": "On compounds of Pa to Cm in our tests, with or without rVV10, it missed over 50 measured formation enthalpies by 0.07 to 0.08 eV per atom and 147 volumes by 2.2% on average."}, "notes": ["A learned potential took the relaxation's first steps, and DFT finished it. No distortion of lower symmetry was looked for, except any that an order of spins or orbitals brings, so the crystal may be unstable against one.", "The values with spin–orbit coupling rest on a further run, with no atom moved and the spins started along c. All the others leave it out. With Pa to Cm we haven't tested the coupling's effect on the formation energy against measurement, and it can differ much between functionals and between programs.", "The hull is built from a list of measured and predicted phases of these elements, in the same method. Most of those were relaxed by a learned potential and then loosely by DFT, which in a few left the potential's cell as it was.", "In our tests the cohesive energies of Th to Cm missed by up to 1 eV per atom.", "A label such as Np1 counts that element's sites, in the structure's order.", "The formation energy is relative to bcc K, hcp Mg, α-Np and O₂ molecules.", "Our list of phases has no other structure of this formula, so none was compared.", "A partly filled 5f shell has several states in r²SCAN, and a calculation can end in one that is up to 0.1 eV per atom above the lowest, with another gap and another ranking of the magnetic orders. An order of the 5f electrons can distort a crystal far more here than it really does: in our tests it strained a cubic one by 3.5%.", "The moments on neptunium are the spins alone, without the orbital moment, which opposes the spin and is usually as large or larger. The real moments on neptunium, and their order, may be quite different, or they may vanish.", "Neptunium has no stable isotope, so this crystal is radioactive.", "Its two gaps alone don't show whether spin–orbit coupling has inverted the bands.", "With spin–orbit coupling a gap in r²SCAN is usually too narrow, unless the bands are inverted, so it needn't be nearer the real one than the gap without.", "r²SCAN can choose the wrong magnetic order, or give one to a crystal that really has none."], "caution": "Some of these results are doubtful; see the notes after them.", "values": {"formation_energy_eV_per_atom": -2.706, "energy_above_hull_meV_per_atom": 76, "cohesive_energy_eV_per_atom": 5.52, "band_gap_eV": 0.64, "gap_is_direct": true, "least_direct_gap_eV": 0.64, "density_g_per_cm3": 5.3, "volume_Å3_per_atom": 17.49, "magnetic_order": "ferromagnetic", "kind_of_order_is_decided_in_this_method": false, "net_moment_μB_per_formula_unit": 1.0, "formation_energy_with_spin_orbit_eV_per_atom": -2.761, "band_gap_with_spin_orbit_eV": 0.42, "dimensions_of_bonding": 3, "is_polar": false, "nearest_neighbours_Å": {"Np–O": 1.85, "Mg–O": 2.04, "K–O": 2.83}, "neighbours": {"K": "6 O at 2.83 to 3.17 Å [2 more O at 3.66 Å]", "Mg": "6 O (2 at 2.04 and 4 at 2.07 Å) [MgO₆ octahedron]", "Np1": "6 O (2 at 1.87 and 4 at 2.17 Å, the nearest two 180° apart) [NpO₆ octahedron, uneven bonds]", "Np2": "6 O (2 at 1.85, 2 at 2.07 and 2 at 2.11 Å) [NpO₆ octahedron, uneven bonds, angles 87 to 93°]", "O1 and O3": "1 Np at 1.85 to 1.87 Å, 1 Mg at 2.04 to 2.07 Å and 1 K at 2.83 to 3.17 Å", "O2 and O4": "2 Np at 2.07 to 2.17 Å (136 to 139° apart) and 1 K at 2.91 to 3.04 Å"}, "shortest_distances_of_other_pairs_Å": {"Mg–Np": 3.67, "K–Np": 3.8, "K–Mg": 3.8, "Np–Np": 3.94}, "lowest_mixture_of_other_formulas": [{"formula": "K2Np2O7", "space_group": "Imma", "share_of_atoms": 0.611, "formation_energy_eV_per_atom": -2.895, "structure_is_from": "Alexandria"}, {"formula": "MgNpO4", "space_group": "Cmmm", "share_of_atoms": 0.333, "formation_energy_eV_per_atom": -3.034, "structure_is_by_analogy": true}, {"formula": "O2", "space_group": "C2/m", "share_of_atoms": 0.056, "formation_energy_eV_per_atom": -0.028, "structure_is_from": "the Materials Project"}], "energy_above_that_mixture_meV_per_atom": 76}, "structure": {"cell": {"a": 12.595, "b": 7.914, "c": 7.344, "beta": 120.68}, "sites": [["K", "4i", 0.3207, 0, 0.4904], ["Mg", "2a", 0, 0, 0], ["Np", "2c", 0, 0, 0.5], ["Np", "4e", 0.25, 0.25, 0], ["O", "4i", 0.0615, 0, 0.3165], ["O", "4i", 0.3173, 0, 0.0732], ["O", "8j", 0.1309, 0.1854, 0.0634], ["O", "8j", 0.133, 0.1962, 0.6825]], "relaxed_in": "r²SCAN", "before_relaxation": {"source": "a calculated one from the Alexandria database", "space_group": "R-3m", "cell": {"a": 7.897, "c": 17.7}, "sites": [["K", "6c", 0, 0, 0.3737], ["Mg", "3a", 0, 0, 0], ["Np", "9d", 0.5, 0, 0.5], ["O", "18h", 0.1275, 0.8725, 0.9354], ["O", "18h", 0.1296, 0.8704, 0.1921]]}}, "notes_on_the_results": {"notes": ["The crystal's relaxation moved far from the starting structure.", "The crystal's relaxation began in space group R-3m with 18 atoms in the primitive cell, and didn't keep that symmetry.", "Through its 6 O, Mg shares corners with 6 Np. Through its 6 O, each Np shares corners with 2 Mg and 4 Np (Np–O–Np 136 to 139°). That count leaves out K.", "The magnetic order is undecided, since the lowest states are too close to rank with confidence.", "The band gap is direct, at the zone-boundary point k = (1, 0, 0). Both edges of the gap belong to the majority spin. The valence bands are as high at the zone-boundary point k = (0, 0, 0.5), to within 0.01 eV. The conduction bands are as low at Γ, to within 0.01 eV. r²SCAN puts the filled 5f levels of neptunium too high and the empty ones too low, so the real gap may be much wider than r²SCAN's, as it was by 1.5 to 2 eV in our tests of three dioxides. Here k is in the reciprocal axes of the conventional cell."]}, "run_times": {"relaxation_and_ground_state": ["The learned potential PET-OMat, first guess at the structure, which DFT may not use (18 atoms): 9 s on 4 vCPUs (Intel Xeon).", "r²SCAN single point, 5 runs (18 atoms): from 20 s (108 k-points, light settings) to 53 s (98 k-points, spin-polarised, light settings) on 4 vCPUs (Intel Xeon), summing to 3.2 min.", "r²SCAN single point, 26 runs (spin-polarised): from 13 s (18 atoms, 108 k-points, light settings) to 6.2 min (36 atoms, 54 k-points, light settings) on 16 vCPUs, summing to 44 min.", "r²SCAN relaxation, 7 runs (spin-polarised): from 1.8 min (18 atoms, 5×5×5 k-mesh, 9 steps) to 51 min (36 atoms, 60 k-points, 24 steps) on 16 vCPUs (Intel Xeon), summing to 2.4 h.", "r²SCAN single point with band energies, 3 runs (18 atoms, spin-polarised): from 30 s (48 k-points, bands at 17 k-points) to 2.9 min (6×6×6 k-mesh, bands at 144 k-points) on 16 vCPUs, summing to 4.0 min.", "r²SCAN+SOC single point with band energies, 2 runs (18 atoms, 48 k-points): 3.5 min (bands at 17 k-points) and 12 min (with a search for the band edges over many further k-points) on 16 vCPUs (Intel Xeon).", "Together these used 56 vCPU-hours."]}}